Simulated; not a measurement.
{"title": "Si₂H₆(g) → SiH₃* + SiH₃*, at two bonded surface atoms (bare Si and bare Ge) on otherwise H-covered Si(110)", "sort": "dissociative adsorption", "process": "epitaxy on Si from the vapour, or its doping, pretreatment or contamination", "equation": "Si₂H₆(g) → SiH₃* + SiH₃*", "surface": "H-covered Si(110): unreconstructed. Each dangling bond bears H, except at the reacting site. The site is two bonded surface atoms (Si and Ge), which are bare. What it costs to uncover a site isn't counted. In the equation, * marks a group on the surface.", "molecules": ["disilane"], "series": [{"series": "dissociative adsorption, as the site's atoms change (reaction: Si₂H₆(g) → SiH₃* + SiH₃*; crystal: Si; face: (110); cover of the other sites: H; site: two bonded surface atoms)", "what_changes": "the site's atoms", "here": "at two bonded surface atoms (bare Si and bare Ge)"}, {"series": "dissociative adsorption, as the face changes (reaction: Si₂H₆(g) → SiH₃* + SiH₃*; crystal: Si; cover of the other sites: H; site's atoms: Si and Ge)", "what_changes": "the face", "here": "(110), at two bonded surface atoms (bare Si and bare Ge)"}, {"series": "dissociative adsorption, as the reaction changes (crystal: Si; face: (110); cover of the other sites: H; at two bonded surface atoms (bare Si and bare Ge))", "what_changes": "the reaction", "here": "Si₂H₆(g) → SiH₃* + SiH₃*"}], "method": {"slab": "The slab has 5 atomic layers, and was built at the bulk's r²SCAN+rVV10 lattice constants. Its lowest layer is held, as is the underside's ending of H. The top's reconstruction and cover were chosen, and weren't tested against others. For this record DFT relaxed all but the 24 held atoms of the slab's 82 (GeSi₅₉H₂₂), in a periodic cell of 11.53 by 10.87 Å at 90° (1.25 nm²) that is 27.5 Å high.", "dft": "Plane-wave PAW DFT in our DFT code, with a cutoff of 510 eV (around which the plane waves fade out), a 2×2 mesh of k-points shifted from Γ by 0.5 and 0.5 of a step, Gaussian smearing of 0.02 eV and a dipole correction. Each gas is one molecule in a box, at the same cutoff. Structures were converged on r²SCAN+rVV10's own forces, to 0.03 eV/Å unless a doubt says otherwise, by our optimiser, in which a learned potential only chooses the next point. Each energy is then a single point with a search for lower electronic states, magnetic ones included. The values in HSE06-D3(BJ), rev-vdW-DF2 and RPBE are such single points on r²SCAN+rVV10's structures, and not those methods' own minima or saddles. RPBE has no dispersion term, so can put a state that dispersion binds, as it does a large adsorbed molecule, far too high.", "search": "Paths were searched with the potential PET-MAD (PET-MAD-S 1.6, learned from r²SCAN without spin), with D3(BJ) added. From 2 choices of reacting atoms it relaxed 101 poses with the bonds half made, tried to climb from 17 of them to saddles, and drove the bonds from 10 other starts, and found 12 paths, repeats included. The choices were of these sorts: SiH₃ goes to the Si atom and SiH₃ to the Ge atom; SiH₃ goes to the Ge atom and SiH₃ to the Si atom. 2 of the lowest paths were then tried in DFT. The record gives one that runs downhill from the gas if there is one, and otherwise the lowest, preferring those without side reactions. Each saddle has a negative curvature in DFT, and was followed down on both sides. A lower path, or another reaction altogether, may exist. Any barrier between the gas and the path's start wasn't searched for in DFT.", "clusters": "A value “on a cluster” is the slab's in HSE06-D3(BJ), plus the named method's less HSE06-D3(BJ)'s on H18GeSi7, which is cut from each structure around the reacting atoms, with H on its 10 cut bonds. A gas is its own cluster. Those runs are our DFT code's, all-electron and scalar-relativistic, with the functionals in x2c-TZVPPall with added diffuse functions, and with no counterpoise correction. CCSD(T) is on restricted Hartree–Fock orbitals, with a frozen core and frozen natural orbitals, in x2c-TZVPPall, and MP2 adds the step to x2c-QZVPPall with diffuse functions, without extrapolating. Whatever the cluster leaves out, such as most of a molecule's binding by dispersion, stays the hybrid's. As a test of the cut, the change from r²SCAN+rVV10 to HSE06-D3(BJ) in the barrier differs by 0.01 eV between cluster and slab, or 2% of that value.", "zero_point_terms": "They are harmonic, from the vibrations of 16 atoms at and around the reacting bonds, with all the others held. Each is for r²SCAN+rVV10's own states, and needn't suit a method whose value is between others.", "warnings": "The optimiser's points go through the program's interface for dynamics, which can warn of a trajectory's energy whenever the search jumps to an unrelated structure. A real change of electronic state at a given structure shows against its single point, and is then listed as a doubt."}, "known_errors": ["This sort of step missed our check against measurements. Against 3 measured activation energies of hydrides' and HCl's sticking on Si(001) and Ge(001), with zero-point terms added and the lowest of our mechanisms for each, r²SCAN+rVV10 was off by 0.33 eV on average (98% of their mean size), and too low in each. On the same structures the error was 0.26 eV (77%) in HSE06-D3(BJ), 0.21 eV (62%) in rev-vdW-DF2, 0.19 eV (57%) in RPBE. An apparent activation energy of sticking is only a rough measure of the saddle's energy from the gas.", "In 94 random steps of this kind, a second search with two to four times the tries found a path more than 0.1 eV lower, or one with no barrier, in 6, where barriers averaged 1.0 eV. Six slower ones hadn't ended, and neither search can find a mechanism that wasn't among its routes.", "On our structures, mostly of non-metals, VASP's single points repeated 133 of r²SCAN+rVV10's barriers to 0.008 eV on average (1% of their mean size), and 159 reaction energies to 0.012 eV (1%). A finer k-mesh moved such values by under 0.01 eV on average (under 1%), and by 0.17 eV at most.", "Energies are electronic ones, extrapolated to no smearing, with no zero-point, thermal or entropy terms and no spin–orbit coupling. They hold for this slab and coverage, and the slab's size wasn't varied for this case."], "reacting_bonds": {"site_and_mechanism": "SiH₃ goes to the Ge atom and SiH₃ to the Si atom", "bonds_to_form": ["Si83–Ge2", "Si84–Si5"], "bonds_to_break": ["Si83–Si84"]}, "outcome": "One saddle was found on the path.", "values": [{"quantity": "barrier", "definition": "The energy of the saddle less that of the path's start.", "eV": {"r²SCAN+rVV10": 0.51, "CCSD(T) on a cluster": 0.69, "HSE06-D3(BJ)": 0.52, "rev-vdW-DF2": 0.58, "RPBE": 0.62, "ωB97M-V on a cluster": 0.7}, "agreement": "The slab's 3 methods with dispersion span 0.07 eV, or 14% of r²SCAN+rVV10's value.", "zero_point_term_to_add_eV": {"r²SCAN+rVV10": -0.04}}, {"quantity": "saddle's energy from the gas", "definition": "The energy of the saddle less that of the reactants apart. It's negative where the saddle lies below the gas's level.", "eV": {"r²SCAN+rVV10": 0.04, "CCSD(T) on a cluster": 0.22, "HSE06-D3(BJ)": -0.1, "rev-vdW-DF2": 0.15, "RPBE": 0.85, "ωB97M-V on a cluster": 0.16}, "agreement": "The slab's 3 methods with dispersion disagree on the sign, and span 0.25 eV. RPBE, without dispersion, has the same sign as r²SCAN+rVV10.", "zero_point_term_to_add_eV": {"r²SCAN+rVV10": -0.01}}, {"quantity": "reverse barrier", "definition": "The energy of the saddle less that of the path's end.", "eV": {"r²SCAN+rVV10": 2.31, "CCSD(T) on a cluster": 2.64, "HSE06-D3(BJ)": 2.38, "rev-vdW-DF2": 2.13, "RPBE": 1.98, "ωB97M-V on a cluster": 2.59}, "agreement": "The slab's 3 methods with dispersion span 0.25 eV, or 11% of r²SCAN+rVV10's value.", "zero_point_term_to_add_eV": {"r²SCAN+rVV10": -0.09}}, {"quantity": "largest rise", "definition": "Each method's own largest rise from one state to a later one, between the reactants and the products, among the states that it calculated. In r²SCAN+rVV10 it's from the path's start to the saddle.", "eV": {"r²SCAN+rVV10": 0.51, "CCSD(T) on a cluster": 0.69, "HSE06-D3(BJ)": 0.52, "rev-vdW-DF2": 0.58, "RPBE": 0.85, "ωB97M-V on a cluster": 0.7}, "agreement": "The slab's 3 methods with dispersion span 0.07 eV, or 14% of r²SCAN+rVV10's value.", "zero_point_term_to_add_eV": {"r²SCAN+rVV10": -0.04}}, {"quantity": "adsorption energy", "definition": "The energy of the path's start less that of the reactants apart. It's negative where the gas binds, before it reacts. Only places near the reacting sites were searched.", "eV": {"r²SCAN+rVV10": -0.47, "CCSD(T) on a cluster": -0.47, "HSE06-D3(BJ)": -0.62, "rev-vdW-DF2": -0.43, "RPBE": 0.23, "ωB97M-V on a cluster": -0.54}, "agreement": "The slab's 3 methods with dispersion agree on the sign, and span 0.19 eV, or 40% of r²SCAN+rVV10's value. RPBE, without dispersion, has the opposite sign to r²SCAN+rVV10.", "zero_point_term_to_add_eV": {"r²SCAN+rVV10": 0.03}}, {"quantity": "reaction energy", "definition": "The energy of the path's end less that of the reactants apart. It's negative where the step releases energy. The product is the minimum in which this path ends, and may not be the lowest.", "eV": {"r²SCAN+rVV10": -2.27, "CCSD(T) on a cluster": -2.42, "HSE06-D3(BJ)": -2.48, "rev-vdW-DF2": -1.98, "RPBE": -1.13, "ωB97M-V on a cluster": -2.42}, "agreement": "The slab's 3 methods with dispersion agree on the sign, and span 0.50 eV, or 22% of r²SCAN+rVV10's value. RPBE, without dispersion, has the same sign as r²SCAN+rVV10.", "zero_point_term_to_add_eV": {"r²SCAN+rVV10": 0.08}}], "rate_constants": {"about": "log₁₀ of rates in s⁻¹ over one saddle at one site, by harmonic transition-state theory. Each takes its method's energies, and r²SCAN+rVV10's quantum vibrations of the atoms that the zero-point terms cover, with those under 50 cm⁻¹ raised to that. The spread is that of the methods with dispersion. It isn't the whole error, since tunnelling, other paths, anharmonic motion and the other atoms' entropy are left out. None is given where a barrier is too low for the theory, or from a molecule that the method binds by under 3kT. They haven't been checked against measurements, and aren't rates of growth or etching.", "tables": [{"of": "From the gas over the saddle. It's for a free site and an ideal gas at 1 Torr, and holds while adsorbed molecules mostly desorb again. None is given where they would mostly fill the site.", "rates": [{"celsius": 400, "log10_per_second": {"r²SCAN+rVV10": 0.6, "CCSD(T) on a cluster": -0.7, "HSE06-D3(BJ)": 1.7, "rev-vdW-DF2": -0.2, "RPBE": -5.4, "ωB97M-V on a cluster": -0.3}, "spread_in_decades": 2.4}, {"celsius": 600, "log10_per_second": {"r²SCAN+rVV10": 0.8, "CCSD(T) on a cluster": -0.2, "HSE06-D3(BJ)": 1.6, "rev-vdW-DF2": 0.2, "RPBE": -3.8, "ωB97M-V on a cluster": 0.1}, "spread_in_decades": 1.8}, {"celsius": 800, "log10_per_second": {"r²SCAN+rVV10": 1.0, "CCSD(T) on a cluster": 0.2, "HSE06-D3(BJ)": 1.7, "rev-vdW-DF2": 0.5, "RPBE": -2.8, "ωB97M-V on a cluster": 0.4}, "spread_in_decades": 1.5}, {"celsius": 1000, "log10_per_second": {"r²SCAN+rVV10": 1.2, "CCSD(T) on a cluster": 0.4, "HSE06-D3(BJ)": 1.7, "rev-vdW-DF2": 0.7, "RPBE": -2.1, "ωB97M-V on a cluster": 0.7}, "spread_in_decades": 1.3}]}, {"of": "From the path's start over the saddle. The molecule can desorb instead, so this doesn't rank gases by how readily they react.", "rates": [{"celsius": 400, "log10_per_second": {"r²SCAN+rVV10": 8.4, "CCSD(T) on a cluster": 7.0, "HSE06-D3(BJ)": 8.3, "rev-vdW-DF2": 7.9, "RPBE": null, "ωB97M-V on a cluster": 6.9}, "spread_in_decades": 1.5}, {"celsius": 600, "log10_per_second": {"r²SCAN+rVV10": 9.2, "CCSD(T) on a cluster": 8.1, "HSE06-D3(BJ)": 9.1, "rev-vdW-DF2": 8.8, "RPBE": null, "ωB97M-V on a cluster": 8.0}, "spread_in_decades": 1.2}, {"celsius": 800, "log10_per_second": {"r²SCAN+rVV10": 9.7, "CCSD(T) on a cluster": 8.8, "HSE06-D3(BJ)": 9.7, "rev-vdW-DF2": 9.4, "RPBE": null, "ωB97M-V on a cluster": 8.8}, "spread_in_decades": 0.9}, {"celsius": 1000, "log10_per_second": {"r²SCAN+rVV10": 10.0, "CCSD(T) on a cluster": 9.3, "HSE06-D3(BJ)": 10.0, "rev-vdW-DF2": 9.8, "RPBE": null, "ωB97M-V on a cluster": 9.3}, "spread_in_decades": 0.7}]}, {"of": "Backwards from the path's end over the saddle.", "rates": [{"celsius": 400, "log10_per_second": {"r²SCAN+rVV10": -3.9, "CCSD(T) on a cluster": -6.4, "HSE06-D3(BJ)": -4.4, "rev-vdW-DF2": -2.6, "RPBE": -1.5, "ωB97M-V on a cluster": -6.0}, "spread_in_decades": 3.8}, {"celsius": 600, "log10_per_second": {"r²SCAN+rVV10": 0.0, "CCSD(T) on a cluster": -2.0, "HSE06-D3(BJ)": -0.4, "rev-vdW-DF2": 1.0, "RPBE": 1.8, "ωB97M-V on a cluster": -1.6}, "spread_in_decades": 3.0}, {"celsius": 800, "log10_per_second": {"r²SCAN+rVV10": 2.4, "CCSD(T) on a cluster": 0.8, "HSE06-D3(BJ)": 2.1, "rev-vdW-DF2": 3.2, "RPBE": 3.9, "ωB97M-V on a cluster": 1.1}, "spread_in_decades": 2.4}, {"celsius": 1000, "log10_per_second": {"r²SCAN+rVV10": 4.1, "CCSD(T) on a cluster": 2.7, "HSE06-D3(BJ)": 3.8, "rev-vdW-DF2": 4.8, "RPBE": 5.3, "ωB97M-V on a cluster": 3.0}, "spread_in_decades": 2.1}]}]}, "notes": ["HSE06-D3(BJ)'s values, and those on a cluster that build on them, are less sure, since the program warned of the path's start (dispersion reference change)."], "states": {"about": "All of these are r²SCAN+rVV10's, unless a key names another method. An atom's number is its place in the cell, and a bonded neighbour is any atom within about 1.3 times the sum of the covalent radii, which at a saddle can be a mere contact. Energies count from the surface before the step, with any arriving gas far away. An imaginary wavenumber is from DFT's curvature along a direction that the optimiser's model gave, so its size is a lower limit. Stiff vibrations are the harmonic ones above 1300 cm⁻¹, of the atoms around the reacting bonds alone. Bader's charges are left out where their basins were doubtful, and on a slab with covalent bonds between like atoms, where their signs can mislead. Löwdin's are on another scale, and are too positive by the electrons that their orbitals miss, as their mean shows. A slab's gap and edges are those of the whole thin slab at its k-points, surface states and underside included, so they aren't the material's own. Those points omit Γ, so they can overstate even the slab's gap, and serve only to compare states. Where a molecule has no bound empty level, its LUMO is a state of its box. The dipole is the whole cell's, and is positive where its positive end is on top.", "in_order": [{"state": "the surface before the step", "is": "a minimum", "stiff_vibrations_per_cm": [2132, 2157], "bonded_neighbours_Å": {"Ge2": "Si5 2.35, Si4 2.44, Si14 2.51", "Si5": "Si17 2.33, Si3 2.33, Ge2 2.35"}, "loewdin_charges_e": {"Ge2": -0.17, "Si5": 0.23, "mean of all atoms": 0.04}, "gap_eV": {"r²SCAN+rVV10": 1.13, "HSE06-D3(BJ)": 1.54}, "band_edges_from_the_vacuum_eV": {"r²SCAN+rVV10": {"highest_filled": -5.25, "lowest_empty": -4.12}, "HSE06-D3(BJ)": {"highest_filled": -5.45, "lowest_empty": -3.91}}, "dipole_e_Å": -0.06}, {"state": "the arriving gas", "is": "a molecule of Si₂H₆", "lengths_Å": {"Si83–Si84": 2.34}, "stiff_vibrations_per_cm": [2209, 2214, 2215, 2216, 2224, 2225], "bonded_neighbours_Å": {"Si83": "H88 1.48, H89 1.48, H90 1.48, Si84 2.34", "Si84": "H87 1.48, H86 1.48, H85 1.48, Si83 2.34"}, "loewdin_charges_e": {"Si83": 0.4, "Si84": 0.4, "mean of all atoms": 0.05}, "homo_lumo_gap_eV": {"r²SCAN+rVV10": 7.19, "HSE06-D3(BJ)": 7.45}}, {"state": "the path's start", "is": "a minimum", "energy_eV": -0.47, "lengths_Å": {"Si83–Ge2": 3.65, "Si84–Si5": 3.13, "Si83–Si84": 2.34}, "stiff_vibrations_per_cm": [1836, 2114, 2141, 2185, 2216, 2241, 2242, 2258], "bonded_neighbours_Å": {"Ge2": "Si5 2.38, Si4 2.43, Si14 2.45", "Si5": "H86 1.83, Si17 2.35, Si3 2.35, Ge2 2.38", "Si83": "H88 1.48, H90 1.48, H89 1.49, Si84 2.34", "Si84": "H85 1.48, H87 1.48, H86 1.55, Si83 2.34"}, "loewdin_charges_e": {"Ge2": -0.26, "Si5": 0.25, "Si83": 0.4, "Si84": 0.47, "mean of all atoms": 0.04}, "gap_eV": {"r²SCAN+rVV10": 1.5, "HSE06-D3(BJ)": 1.93}, "dipole_e_Å": 0.27, "other_bonds_since_the_reactants": "Si5–H86 formed"}, {"state": "the saddle", "is": "a saddle", "energy_eV": 0.04, "lengths_Å": {"Si83–Ge2": 2.6, "Si84–Si5": 2.5, "Si83–Si84": 2.48}, "angles_deg": {"Si84–Si83–Ge2": 79, "Si83–Si84–Si5": 94}, "imaginary_wavenumber_per_cm": 154, "stiff_vibrations_per_cm": [1478, 1931, 2102, 2132, 2160, 2170, 2208, 2221], "bonded_neighbours_Å": {"Ge2": "Si4 2.40, Si5 2.41, Si14 2.43, Si83 2.60", "Si5": "H86 1.64, Si3 2.34, Si17 2.36, Si84 2.50, Ge2 2.41", "Si83": "H88 1.48, H90 1.50, H89 1.53, Si84 2.48, Ge2 2.60", "Si84": "H87 1.49, H85 1.49, H86 1.74, Si83 2.48, Si5 2.50"}, "loewdin_charges_e": {"Ge2": -0.15, "Si5": 0.18, "Si83": 0.4, "Si84": 0.36, "mean of all atoms": 0.04}, "gap_eV": {"r²SCAN+rVV10": 1.79, "HSE06-D3(BJ)": 2.21}, "dipole_e_Å": -0.07, "other_bonds_since_the_reactants": "Si5–H86 formed"}, {"state": "the path's end", "is": "a minimum", "energy_eV": -2.27, "lengths_Å": {"Si83–Ge2": 2.4, "Si84–Si5": 2.36, "Si83–Si84": 3.86}, "stiff_vibrations_per_cm": [2145, 2149, 2192, 2200, 2201, 2210, 2244, 2246], "bonded_neighbours_Å": {"Ge2": "Si4 2.39, Si14 2.39, Si5 2.39, Si83 2.40", "Si5": "Si3 2.34, Si17 2.35, Si84 2.36, Ge2 2.39", "Si83": "H90 1.48, H89 1.49, H88 1.49, Ge2 2.40", "Si84": "H86 1.48, H85 1.49, H87 1.49, Si5 2.36"}, "loewdin_charges_e": {"Ge2": -0.11, "Si5": 0.03, "Si83": 0.42, "Si84": 0.4, "mean of all atoms": 0.04}, "gap_eV": {"r²SCAN+rVV10": 2.03, "HSE06-D3(BJ)": 2.47}, "dipole_e_Å": -0.02}]}, "structures": {"about": "Positions in Å of the reacting groups and the atoms that hold them, with the vacuum along +z. The slab is periodic in its plane, so two bonded atoms may be printed a cell apart. The minima and saddles are r²SCAN+rVV10's.", "the path's start": "Ge2 3.78 1.08 15.26; Si3 7.68 1.37 14.85; Si4 1.98 2.67 14.88; Si5 5.61 2.45 14.60; Si14 3.86 0.05 13.04; Si17 5.75 4.10 12.95; Si83 5.02 1.91 18.59; Si84 6.07 3.67 17.45; H85 7.54 3.59 17.49; H86 5.72 3.70 15.94; H87 5.61 5.00 17.90; H88 5.56 0.60 18.19; H89 5.40 2.18 20.01; H90 3.55 1.98 18.46", "the saddle": "Ge2 3.87 1.25 15.07; Si3 7.74 1.36 14.89; Si4 1.96 2.71 14.89; Si5 5.80 2.66 14.80; Si14 3.82 0.00 12.99; Si17 5.77 4.11 12.94; Si83 4.34 0.86 17.60; Si84 5.42 3.06 17.24; H85 6.66 3.35 18.02; H86 6.03 3.90 15.84; H87 4.47 4.17 17.50; H88 5.48 -0.09 17.57; H89 4.39 1.48 19.00; H90 3.04 0.12 17.78", "the path's end": "Ge2 3.85 1.34 14.94; Si3 7.68 1.37 14.87; Si4 1.91 2.73 14.88; Si5 5.78 2.74 14.92; Si14 3.85 -0.04 12.98; Si17 5.77 4.10 13.00; Si83 3.91 0.33 17.11; Si84 5.72 3.74 17.05; H85 6.74 3.07 17.90; H86 5.96 5.20 17.09; H87 4.38 3.48 17.64; H88 5.23 0.63 17.72; H89 2.84 0.96 17.93; H90 3.71 -1.14 17.12"}, "run_times": ["relaxations with the learned potential PET-MAD and D3(BJ) (82 atoms): 34 s on 8 vCPUs (AMD EPYC).", "r²SCAN+rVV10 relaxation in our DFT code, with the learned potential PET-MAD choosing the steps, 6 runs (82 to 90 atoms): 38 to 93 s each on 16 vCPUs (AMD EPYC).", "r²SCAN+rVV10 single point in our DFT code, with a search for lower electronic states, 9 runs (82 to 90 atoms): 59 to 108 s each on 16 vCPUs (AMD EPYC, Intel Xeon).", "search for the step's paths with the learned potential PET-MAD and D3(BJ) (90 atoms): 2,516 s on 16 vCPUs (AMD EPYC).", "r²SCAN+rVV10 relaxation of a molecule in our DFT code, with the learned potential PET-MAD choosing the steps (8 atoms): 16 s on 8 vCPUs (AMD EPYC).", "r²SCAN+rVV10 single point of a molecule in our DFT code, with a search for lower electronic states (8 atoms): 25 s on 8 vCPUs (AMD EPYC).", "r²SCAN+rVV10 search for saddles and their ends in our DFT code, with the learned potential PET-MAD choosing the steps (90 atoms): 720 s on 16 vCPUs (AMD EPYC).", "rev-vdW-DF2 single point of a molecule in our DFT code, with a search for lower electronic states (8 atoms): 11 s on 8 vCPUs (AMD EPYC).", "RPBE single point of a molecule in our DFT code, with a search for lower electronic states (8 atoms): 6 s on 8 vCPUs (AMD EPYC).", "HSE06-D3(BJ) single point of a molecule in our DFT code, with a search for lower electronic states (8 atoms): 13 s on 8 vCPUs (AMD EPYC).", "rev-vdW-DF2 single point in our DFT code, with a search for lower electronic states (82 atoms): 81 s on 16 vCPUs (AMD EPYC).", "RPBE single point in our DFT code, with a search for lower electronic states (82 atoms): 46 s on 16 vCPUs (AMD EPYC).", "HSE06-D3(BJ) single point in our DFT code, with a search for lower electronic states (82 atoms): 14 s on one H200.", "rev-vdW-DF2 single points on 3 structures in our DFT code, with a search for lower electronic states (90 atoms): 148 s on 16 vCPUs (AMD EPYC).", "RPBE single points on 3 structures in our DFT code, with a search for lower electronic states (90 atoms): 100 s on 16 vCPUs (AMD EPYC).", "HSE06-D3(BJ) single points on 3 structures in our DFT code, with a search for lower electronic states (90 atoms): 51 s on one H200.", "r²SCAN+rVV10 force constants by finite differences in our DFT code, 4 runs (82 to 90 atoms): 391 to 853 s each on 16 vCPUs (AMD EPYC).", "r²SCAN+rVV10 force constants by finite differences in our DFT code (8 atoms): 80 s on 8 vCPUs (AMD EPYC).", "single points of a molecule or a capped cluster in HSE06-D3(BJ), ωB97M-V, r²SCAN+rVV10, in a triple-zeta basis, in our DFT code, 5 runs (8 to 26 atoms): 5 to 42 s each on 8 vCPUs (AMD EPYC, Intel Xeon).", "CCSD(T) of a molecule or a capped cluster in a triple-zeta basis, with MP2 in a quadruple-zeta one, in our DFT code, 4 runs (18 to 26 atoms): 55 to 327 s each on 16 vCPUs (AMD EPYC).", "CCSD(T) of a molecule or a capped cluster in a triple-zeta basis, with MP2 in a quadruple-zeta one, in our DFT code (8 atoms): 6 s on 8 vCPUs (AMD EPYC)."]}